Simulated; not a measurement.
{"formula": "Ba2SrCaS4", "space_group": "P2/m", "property": "effective masses", "method": {"name": "r²SCAN+rVV10 without spin–orbit coupling or phonons, as the bare bands' conductivity masses, averaged over each edge's carriers at 300 K", "program": "The DFT code and BoltzTraP2 26.3.1", "known_error": "In our tests against HSE06 with spin–orbit coupling, r²SCAN's mean masses were 8% off for the electrons of 12 semiconductors and 13% off for the holes of nine, which were mostly too light."}, "notes": ["A carrier's mass is the harmonic mean over directions.", "The distance to the next band is the least at one k-point, among the states within 0.1 eV of the edge.", "Coordinates of k are in the reciprocal axes of the conventional cell.", "The remaining notes are on the crystal's structure and ground state.", "The gap in r²SCAN+rVV10 is typically 20 to 30% too narrow, by our tests."], "values": {"electron_mass_mₑ": 0.47, "electron_masses_by_direction_mₑ": {"at 2° from [10−1]": 0.4, "across that direction": 0.52}, "electron_density_of_states_mass_mₑ": 0.64, "effective_density_of_conduction_states_at_300_K_per_cm3": 1.3e+19, "conduction_bottom_at": "zone-boundary point k = (0.5, 0.5, −0.5)", "distance_to_the_next_conduction_band_eV": 0.06, "hole_mass_mₑ": 0.99, "hole_masses_by_direction_mₑ": {"at 11° from [10−1]": 0.96, "across that direction": 1.0}, "hole_density_of_states_mass_mₑ": 1.3, "effective_density_of_valence_states_at_300_K_per_cm3": 3.7e+19, "valence_top_at": "Γ", "distance_to_the_next_valence_band_eV": 0.0}, "structure": {"cell": {"a": 7.484, "b": 4.322, "c": 7.523, "beta": 109.35}, "sites": [["Ba", "1a", 0, 0, 0], ["Ba", "1e", 0.5, 0.5, 0], ["Sr", "1f", 0, 0.5, 0.5], ["Ca", "1g", 0.5, 0, 0.5], ["S", "2m", 0.2496, 0, 0.7309], ["S", "2n", 0.2631, 0.5, 0.2725]], "relaxed_in": "r²SCAN+rVV10", "starting_structure": "a calculated one from the Alexandria database"}, "ground_state": {"method": "r²SCAN+rVV10", "program": "dft", "energy_above_hull_meV_per_atom": 39, "magnetic_order": "none"}, "run_times": {"this_property": ["r²SCAN+rVV10 single point with band energies, 5 runs (8 atoms, 48 k-points): from 7 s (bands at 276 k-points) to 10 s (bands at 320 k-points) on 16 vCPUs (AMD EPYC), summing to 45 s.", "r²SCAN+rVV10 single point with band energies (8 atoms, 48 k-points, bands at 25 k-points): 10 s on 4 vCPUs (AMD EPYC).", "BoltzTraP2, band interpolation and Boltzmann transport (8 atoms, 7 bands, 596 irreducible k-points): 28 s on 4 vCPUs (Intel Xeon).", "Together these used 15 vCPU-minutes."]}}